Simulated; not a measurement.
{"formula": "ScMnRuSi2", "space_group": "I-4m2", "property": "relaxed structure and formation energy", "method": {"name": "r²SCAN", "program": "dft", "known_error": "On magnetic metals in our tests, it missed measured formation enthalpies by 0.08 eV per atom and volumes by 2% on average. Its competing phases and elements may have used any of our builds. Put on one zero, their energies agreed within 0.13 meV per atom in nine of ten, but about one magnetic run in fifty ended in another state."}, "notes": ["A learned potential took the relaxation's first steps, and DFT finished it. No distortion of lower symmetry was looked for, except any that an order of spins or orbitals brings, so the crystal may be unstable against one.", "The hull is built from a list of measured and predicted phases of these elements, in the same method. Most of those were relaxed by a learned potential and then loosely by DFT, which in a few left the potential's cell as it was.", "In our tests the cohesive energies of 22 transition metals missed by 0.4 eV per atom on average, and a compound carries its elements' errors in proportion.", "The states at the Fermi level are averaged over about 0.1 eV.", "Our list of phases has no other structure of this formula, so none was compared.", "r²SCAN can give a metal moments that are too large, or that the real one lacks, and can choose the wrong order."], "structure": {"cell": {"a": 3.88, "c": 10.178}, "sites": [["Sc", "2a", 0, 0, 0], ["Mn", "2c", 0, 0.5, 0.25], ["Ru", "2d", 0, 0.5, 0.75], ["Si", "4e", 0, 0, 0.3848]], "relaxed_in": "r²SCAN", "before_relaxation": {"source": "a calculated one from the Alexandria database", "space_group": "I-4m2", "cell": {"a": 3.899, "c": 10.139}, "sites": [["Sc", "2a", 0, 0, 0], ["Mn", "2c", 0, 0.5, 0.25], ["Ru", "2d", 0, 0.5, 0.75], ["Si", "4e", 0, 0, 0.3842]]}}, "values": {"formation_energy_eV_per_atom": -0.747, "energy_above_hull_meV_per_atom": 18, "cohesive_energy_eV_per_atom": 5.32, "band_gap_eV": 0.0, "states_at_fermi_level_per_eV_per_atom": 0.31, "unenhanced_sommerfeld_coefficient_mJ_per_K2_per_mol_of_atoms": 0.74, "density_g_per_cm3": 5.57, "volume_Å3_per_atom": 15.32, "magnetic_order": "ferromagnetic", "kind_of_order_is_decided_in_this_method": true, "net_moment_μB_per_formula_unit": 2.83, "dimensions_of_bonding": 3, "is_polar": false, "nearest_neighbours_Å": {"Si–Si": 2.34, "Mn–Si": 2.38, "Ru–Si": 2.38, "Sc–Si": 2.98}, "neighbours": {"Sc": "8 Si at 2.98 Å, 4 Mn at 3.20 Å and 4 Ru at 3.20 Å", "Mn": "4 Si at 2.38 Å, 4 Ru at 2.74 Å and 4 Sc at 3.20 Å [distorted cuboctahedron]", "Ru": "4 Si at 2.38 Å, 4 Mn at 2.74 Å and 4 Sc at 3.20 Å [distorted cuboctahedron]", "Si": "1 Si at 2.34 Å, 2 Mn at 2.38 Å, 2 Ru at 2.38 Å and 4 Sc at 2.98 Å"}, "shortest_distances_of_other_pairs_Å": {"Sc–Sc": 3.88, "Mn–Mn": 3.88, "Ru–Ru": 3.88}, "lowest_mixture_of_other_formulas": [{"formula": "Sc2Ru3Si4", "space_group": "C2/c", "share_of_atoms": 0.514, "formation_energy_eV_per_atom": -0.931}, {"formula": "Mn5Si3", "space_group": "P6_3/mcm", "share_of_atoms": 0.229, "formation_energy_eV_per_atom": -0.378, "structure_is_from": "the Materials Project"}, {"formula": "ScMnSi", "space_group": "Pnma", "share_of_atoms": 0.171, "formation_energy_eV_per_atom": -0.679, "structure_is_by_analogy": true}, {"formula": "ScRuSi", "space_group": "P-62m", "share_of_atoms": 0.086, "formation_energy_eV_per_atom": -0.969, "structure_is_from": "the Materials Project"}], "energy_above_that_mixture_meV_per_atom": 18}, "notes_on_the_results": {"notes": ["The formation energy is relative to hcp Sc (ferromagnetic in r²SCAN, unlike the real metal; the moments lower that metal by about 40 meV per Sc atom), antiferromagnetic δ-Mn (lower in r²SCAN than its usual form), hcp Ru and diamond Si."]}, "run_times": {"relaxation_and_ground_state": ["The learned potential PET-OMat, first guess at the structure, which DFT may not use (5 atoms): 9 s on 4 vCPUs (AMD EPYC).", "r²SCAN single point, 6 runs: from 8 s (5 atoms, 147 k-points, spin-polarised) to 32 s (10 atoms, 288 k-points, spin-polarised, light settings) on 4 vCPUs (AMD EPYC), summing to 1.9 min.", "r²SCAN single point, 4 runs (spin-polarised): from 11 s (10 atoms, 288 k-points, light settings) to 32 s (20 atoms, 324 k-points) on 16 vCPUs (AMD EPYC), summing to 80 s.", "r²SCAN relaxation (5 atoms, 512 k-points, spin-polarised, 5 steps): 24 s on 4 vCPUs (AMD EPYC).", "r²SCAN relaxation, 2 runs (spin-polarised): 15 s (10 atoms, 256 k-points, 5 steps) and 35 s (20 atoms, 128 k-points, 4 steps) on 16 vCPUs (AMD EPYC).", "r²SCAN single point with band energies (5 atoms, 1,125 k-points, bands at 284 k-points, spin-polarised): 14 s on 16 vCPUs (AMD EPYC).", "Together these used 48 vCPU-minutes."]}}